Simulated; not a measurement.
{"formula": "Na2PtO3", "space_group": "C2/c", "property": "refractive index and optical absorption", "method": {"name": "r²SCAN by independent particles, moved to HSE06's gap, without excitons, local fields, phonons or spin–orbit coupling", "program": "dft", "known_error": "In our tests on 54 crystals with direct gaps over 1.2 eV, it missed the refractive index measured below the gap by 3% on average, while Abbe numbers were about a quarter too high, and absorption near the edge was often only half the measured."}, "notes": ["If p, d or f levels of Pt form a band edge, spin–orbit coupling mixes them, which can brighten a weak or forbidden transition, though not one that parity forbids.", "If this gap lies between the filled and the empty d levels of Pt, excitations within that shell can absorb light far below it.", "The onsets share the error of HSE06's gap. We have no test on such crystals, and in our tests on nine compounds of Pd, Pt or Ir without moments, none an oxide, fluoride or chloride, HSE06 missed the measured gap by 0.3 eV on average, either way.", "Coordinates of k are in the reciprocal axes of the conventional cell.", "The remaining notes are on the crystal's structure and ground state.", "A real form can lie above another if it is made at high pressure or temperature. DFT can also misrank two forms, as r²SCAN puts rutile above anatase, and hcp Co above bcc.", "In our tests on compounds of Rh, Ir, Pd, Pt or Au with oxygen or a halogen, the gap in r²SCAN was typically 30 to 50% narrower than HSE06's, which may itself be too wide."], "values": {"refractive_index_at_long_wavelengths": 2.17, "electronic_permittivity": 4.72, "refractive_index_at_589_nm": 2.27, "refractive_index_at_589_nm_by_polarisation": {"perpendicular to the ab plane": 2.11, "along a": 2.34, "along b": 2.35}, "birefringence_at_long_wavelengths": 0.205, "birefringence_at_589_nm": 0.241, "abbe_number": 16, "onset_of_direct_absorption_at_1_per_μm_eV": 3.44, "onset_above_band_gap_eV": 0.23, "onset_of_direct_absorption_at_10_per_μm_eV": 3.65, "direct_absorption_at_589_nm_per_μm": 0, "efficiency_of_an_ideal_solar_cell_0.5_μm_thick_by_direct_absorption_percent": 1.5}, "structure": {"cell": {"a": 5.432, "b": 9.411, "c": 10.655, "beta": 99.92}, "sites": [["Na", "4c", 0.25, 0.25, 0], ["Na", "4e", 0, 0.5848, 0.25], ["Na", "8f", 0.239, 0.4202, 0.4999], ["Pt", "4e", 0, 0.2506, 0.25], ["Pt", "4e", 0, 0.9176, 0.25], ["O", "8f", 0.1037, 0.0843, 0.1454], ["O", "8f", 0.1451, 0.2354, 0.6453], ["O", "8f", 0.1449, 0.4043, 0.1455]], "relaxed_in": "r²SCAN", "starting_structure": "a measured one from the Crystallography Open Database"}, "ground_state": {"method": "r²SCAN", "program": "dft", "energy_above_hull_meV_per_atom": 6, "magnetic_order": "none"}, "notes_on_the_results": {"notes": ["Every transition is moved up by 1.31 eV, which makes the least direct gap 3.32 eV, as in HSE06. The band gap in HSE06 is 3.21 eV, and without phonons nothing is absorbed between the two.", "The transition across r²SCAN's least direct gap, at the zone-boundary point k = (0.5, 0.5, 0), is forbidden or nearly so: its Kane energy 2|p|²/m is under 0.01 eV. The first transition at that point whose mean Kane energy is 1 eV or more lies 2.40 eV higher.", "The polarisations' onsets lie close together: their spread, from where one reaches 1 per μm to where all do, is 0.06 eV.", "Up to 10 eV, the mean ε₂, smoothed by 0.1 eV, has peaks of 2.5 at 4.1 eV, 12 at 6.7 eV, 3.4 at 8.4 eV and 2.9 at 9.2 eV.", "The remaining notes are on the crystal's structure and ground state.", "The crystal lies 6 meV per atom above another structure of this formula, a measured one (COD 1539411) in space group Fddd."]}, "run_times": {"this_property": ["HSE06 single point with band energies (24 atoms, 45 k-points, bands at 7 k-points): 61 s on 16 vCPUs (Intel Xeon Platinum 8175M).", "r²SCAN single point with independent-particle optics (24 atoms, 60 k-points, 30-point k-mesh for the optics, 191 bands, k·p interpolation between the k-points): 91 s on 4 vCPUs (AMD EPYC).", "r²SCAN single point with independent-particle optics (24 atoms, 60 k-points, 1 k-point for the optics, 53 empty bands): 27 s on 4 vCPUs (AMD EPYC).", "Together these used 24 vCPU-minutes."]}}